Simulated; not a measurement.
{"formula": "SrPdV2O8", "space_group": "P-3m1", "property": "orbital make-up of the electronic states", "method": {"name": "r²SCAN, with Löwdin's projections of the states", "program": "our DFT code", "known_error": "In our tests on 61 crystals, our DFT code and VASP agreed within 0.05 eV on a centre and 1 point on a share nine times in ten, but another choice of orbitals often changes a share by 10 to 60% of itself, and typically moves a centre by 0.1 eV, or by 0.3 for an early metal's d and 0.7 for a metal's p."}, "notes": ["Our DFT code projects the states on free atoms' orbitals, made orthogonal by Löwdin's method, and our own script averages over energy, so counts and shares are approximate.", "A shell's centre is the mean energy of the middle 80% of its filled states, over all its element's atoms, and its marks are the means around their 10% and 90% points. Its count includes its share of the bonds, so a formally empty shell has one too.", "What a shell has below the lowest energy that is counted, as in the 2s bands of N, O and F, is left out, so its count can be short.", "Energies are from the valence-band top, and states are counted down to −12 eV. A shell may have gaps between its marks, so its centre is a mean and needn't be a level. Weight in a distant band can pull a mark far out, and the centre too.", "The shares of the highest filled and the lowest empty state are means over any states that are degenerate with them. Those within 0.3 eV can differ, since a flatter band nearby can outweigh that state.", "The rest of the states lies in shells that aren't named, such as most elements' outer s, or in no orbital, as between the atoms. Most metals' empty p shells aren't projected on, so their neighbours' counts and shares take in part of that weight.", "The empty d shell of Sr is projected on for the shares, and not for the counts.", "The d shell of Sr is wide enough to take in part of the neighbours' states, so its weight in the filled states can be too high.", "The remaining notes are on the crystal's structure and ground state.", "In our tests on compounds of Rh, Ir, Pd, Pt or Au with oxygen or a halogen, the gap in r²SCAN was typically 30 to 50% narrower than HSE06's, which may itself be too wide."], "values": {"filled_shells": {"Pd 4d": {"electrons_per_atom": 7.6, "centre_eV": -3.96, "lower_mark_eV": -6.1, "upper_mark_eV": -0.4}, "V 3d": {"electrons_per_atom": 3.0, "centre_eV": -3.11, "lower_mark_eV": -5.1, "upper_mark_eV": -1.6}, "O 2p": {"electrons_per_atom": 4.8, "centre_eV": -2.29, "lower_mark_eV": -5.0, "upper_mark_eV": -0.5}}, "shares_within_0.3_eV_of_the_valence_band_top_percent": {"O 2p": 74, "Pd 4d": 22, "V 3d": 1, "Sr 4d": 1, "the rest": 2}, "shares_within_0.3_eV_of_the_conduction_band_bottom_percent": {"Pd 4d": 36, "O 2p": 34, "V 3d": 19, "the rest": 11}, "shares_of_the_highest_filled_state_percent": {"O 2p": 71, "Pd 4d": 27, "the rest": 2}, "shares_of_the_lowest_empty_state_percent": {"Pd 4d": 35, "O 2p": 31, "V 3d": 23, "the rest": 11}}, "structure": {"cell": {"a": 5.498, "c": 6.756}, "sites": [["Sr", "1a", 0, 0, 0], ["Pd", "1b", 0, 0, 0.5], ["V", "2d", "1/3", "2/3", 0.2482], ["O", "2d", "1/3", "2/3", 0.0063], ["O", "6i", 0.1583, 0.8417, 0.3158]], "relaxed_in": "r²SCAN", "starting_structure": "a calculated one from the Alexandria database"}, "ground_state": {"method": "r²SCAN", "program": "our DFT code", "energy_above_hull_meV_per_atom": 70, "magnetic_order": "none"}, "run_times": {"this_property": ["Our DFT code, r²SCAN single point with density of states, 2 runs (12 atoms, 144 k-points, 1,152-point k-mesh for the density of states): 12 to 13 s each on 16 vCPUs (AMD EPYC).", "Of these, the runs added for the analysis of the shells (methods run: r²SCAN) used 3.2 vCPU-minutes.", "Of these, the runs added for the analysis of the band edges (methods run: r²SCAN) used 3.5 vCPU-minutes.", "A calculation may also rest on runs that weren't added for it."]}}